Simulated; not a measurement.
{"formula": "EuC2", "space_group": "I4/mmm", "property": "surface energy and work function", "of": {"face": "(1 0 1)", "termination": "half a plane of Eu, with C at 1.35 Å beneath it as cut"}, "method": {"name": "r²SCAN on a slab", "program": "dft", "known_error": "In our r²SCAN tests on four faces of Fe and Ni, work functions were 0.25 to 1.0 eV too low, and Fe's mean surface energy matched measurement; other magnets' are untested."}, "notes": ["Those differ slightly, which adds to the error of any difference between the runs, and can by itself fail a check.", "The slab was started in the crystal's magnetic order, and no other was tried at the face.", "The surface stress is rough: in our test on one face of a metal, it went from 0.8 to 1.9 N/m with the mesh and the thickness.", "The moments are sizes, for each element's outermost atoms, however deep those lie. Each is within a sphere whose radius is about 0.4 of its atom's shortest bond, so a change in that bond at the face changes the value by that alone.", "The cut leaves half of one plane on each side, and a face that ends in a whole plane can have very different values.", "The cut breaks 33.5 Eu–C (2.64 to 2.84 Å) bonds per nm², for the two new faces together.", "The slab is bare and stoichiometric. A learned potential (PET-OMat) chose its cut and starting positions, from which r²SCAN relaxed it. A reconstruction may have been missed, and no other thickness was tried.", "The remaining notes are on the crystal's structure and ground state.", "r²SCAN puts Eu's filled 4f levels too high, which narrows the gap of a compound of divalent Eu or closes it, and its volume can be 5% too small. It also binds trivalent Eu too weakly, by about 0.6 eV for each Eu atom beyond its usual error, in our test against measurement.", "r²SCAN can choose the wrong magnetic order in a metal."], "caution": "Some of these results are doubtful; see the notes after them.", "values": {"surface_energy_J_per_m2": 1.44, "work_function_eV": 2.31, "tensile_surface_stress_averaged_over_directions_N_per_m": -0.7, "outer_atoms_move_out_from_slab_middle_A": {"Eu": 0.1}, "moment_within_spheres_of_topmost_atoms_μB": {"Eu": 6.66}, "their_moment_within_spheres_in_the_crystal_μB": {"Eu": 6.57}}, "structure": {"cell": {"a": 3.918, "c": 6.536}, "sites": [["Eu", "2a", 0, 0, 0], ["C", "4e", 0, 0, 0.4032]], "relaxed_in": "r²SCAN", "starting_structure": "a calculated one from the Materials Project", "slab": {"atoms": 48, "thickness_A": 13.4, "surface_cell": {"a": 3.92, "b": 15.24, "gamma": 90.0}}}, "ground_state": {"method": "r²SCAN", "program": "dft", "energy_above_hull_meV_per_atom": 37, "magnetic_order": "antiferromagnetic"}, "notes_on_the_results": {"notes": ["Relaxing moves C atoms by up to 1.2 Å, so the values are of a face that has rearranged, and may no longer end as it was cut.", "Another cut of this face gives 1.38 J/m²."]}, "run_times": {"this_property": ["The learned potential PET-OMat, first guess at the structure, which DFT may not use (12 atoms): 8 s on 4 vCPUs (Intel Xeon).", "The learned potential PET-OMat, screening and relaxations of candidate slabs, 4 runs: from 36 s (at most 96 atoms, 1 face) to 9.3 min (at most 96 atoms, 12 faces) on 16 vCPUs (AMD EPYC), summing to 17 min.", "r²SCAN relaxation in a fixed cell (48 atoms, 21 k-points, spin-polarised, cell with vacuum, 4 steps): 5 s on one H100 GPU.", "r²SCAN single point (48 atoms, 50 k-points, spin-polarised, cell with vacuum): 98 s on 16 vCPUs (Intel Xeon).", "r²SCAN single point, 2 runs (12 atoms, spin-polarised): 71 s (980 k-points) and 73 s (1,200 k-points) on 4 vCPUs.", "r²SCAN relaxation in a fixed cell (12 atoms, 100 k-points, spin-polarised, cell with vacuum, 4 steps): 3.7 min on 4 vCPUs (Intel Xeon 6975P-C).", "r²SCAN single point (12 atoms, 196 k-points, spin-polarised, cell with vacuum): 2.2 min on 4 vCPUs (Intel Xeon Platinum 8488C).", "r²SCAN single point (48 atoms, 56 k-points, spin-polarised, cell with vacuum): 63 min on 32 vCPUs (Intel Xeon).", "r²SCAN relaxation in a fixed cell, 2 runs (48 atoms, 30 k-points, spin-polarised, cell with vacuum): 6.1 min (5 steps) and 10 min (6 steps) on 16 vCPUs (Intel Xeon).", "r²SCAN single point, 2 runs (spin-polarised): 70 s (12 atoms, 1,120 k-points) and 5.3 min (48 atoms, 56 k-points, cell with vacuum) on 16 vCPUs (Intel Xeon).", "Together these used 45 vCPU-hours and 5 s of an H100.", "These runs were for 4 cuts of its faces together."]}}